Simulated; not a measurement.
{"formula": "CsNaN4", "space_group": "I4_1/amd", "property": "magnetic ground state among collinear orders", "method": {"name": "r²SCAN", "program": "dft", "known_error": "On metals with no moment on V to Ni or in an f shell in our tests, it told rightly whether a magnet has a net moment or is an antiferromagnet in 4 of 7, gave moments to 7 of 18 that have no magnetic order, and made weak magnets' moments several times too large. Its competing phases and elements may have used any of our builds. Put on one zero, their energies agreed within 0.13 meV per atom in nine of ten, but about one magnetic run in fifty ended in another state."}, "notes": ["The moments are spins alone, and a site's is that within a sphere whose radius is about 0.4 of its atom's shortest bond.", "The polarisation is averaged over about 0.1 eV.", "r²SCAN can give a metal moments that are too large, or that the real one lacks, and can choose the wrong order."], "caution": "Some of these results are doubtful; see the notes after them.", "structure": {"origin_choice": 2, "cell": {"a": 6.166, "c": 12.078}, "sites": [["Cs", "4a", 0, 0.75, 0.125], ["Na", "4b", 0, 0.25, 0.375], ["N", "16h", 0, 0.1552, 0.6075]], "relaxed_in": "r²SCAN", "starting_structure": "a calculated one from the Alexandria database"}, "values": {"magnetic_order": "ferromagnetic", "kind_of_order_is_decided_in_this_method": false, "net_moment_μB_per_formula_unit": 1.63, "magnetisation_T": 0.17, "site_moments_μB": {"N": 0.12}, "spin_polarisation_at_fermi_level_percent": 55, "list_of_orders": [{"order": "parallel spins", "energy_meV_per_magnetic_atom": 0}, {"order": "no moments", "energy_meV_per_magnetic_atom": 40}]}, "ground_state": {"method": "r²SCAN", "program": "dft", "energy_above_hull_meV_per_atom": 42}, "notes_on_the_results": {"notes": ["A rougher run with slight opposed spins ended close enough in energy to parallel spins that those may not be the lowest, so the kind of order isn't decided.", "By their coarse meshes of k-points, the list's energies can be several meV off.", "This is the lowest state found from seven collinear starts. The list's distances and energies, per N, are from rougher runs with fewer k-points, on the structure relaxed from parallel spins. With the two compared states relaxed and with the full k-points, the best other state lies 38 meV per N higher. Most of the moment lies outside the spheres of the atoms that count as magnetic, so these energies aren't couplings between those atoms' spins. One rougher run, whose opposed spins are slight within the atomic spheres, ended 6.0 meV per N above parallel spins, and isn't counted among the other states. So parallel spins may lead by less or not at all."]}}